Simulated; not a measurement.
{"formula": "CoSi2", "space_group": "Fm-3m", "property": "relaxed structure and ground state", "method": {"name": "r²SCAN+rVV10", "program": "dft", "in_general": "The crystal is relaxed with density functional theory in a plane-wave PAW code, using r²SCAN+rVV10, with spin. That is r²SCAN, a meta-GGA functional, with the nonlocal rVV10 term for dispersion forces. DFT starts from a learned potential's guess (PET-MAD or PET-OMat) where that lies near the starting structure, and from the starting structure too where the guess goes far. A few collinear magnetic orders are tried wherever a moment survives, and the relaxation keeps the starting symmetry unless such an order lowers it. All this is at 0 K, for perfectly ordered crystals, without zero-point energy, spin–orbit coupling or a Hubbard U.", "caveats": ["r²SCAN puts the magnetic metals Cr, Fe and Co too low in energy beside many of their compounds, so one that has been made can seem unstable, most of all where that element is among its competing phases. In our tests, the formation energies of CoSb, Co₂P, Zr₂Co, HfCo₂, FeGe, FeSi and Cr₃Si lay about 0.1 to 0.2 eV per atom above measured ones, but those of Pt's alloys with Cr or Fe (CrPt₃, FePt, FePt₃ and Fe₃Pt) lay about as far below."]}, "notes": ["r²SCAN puts the magnetic metals Cr, Fe and Co too low in energy beside many of their compounds, so one that has been made can seem unstable, most of all where that element is among its competing phases. In our tests, the formation energies of CoSb, Co₂P, Zr₂Co, HfCo₂, FeGe, FeSi and Cr₃Si lay about 0.1 to 0.2 eV per atom above measured ones, but those of Pt's alloys with Cr or Fe (CrPt₃, FePt, FePt₃ and Fe₃Pt) lay about as far below."], "structure": {"cell": {"a": 5.307}, "sites": [["Co", "4a", 0, 0, 0], ["Si", "8c", 0.25, 0.25, 0.25]], "relaxed_in": "r²SCAN+rVV10", "starting_structure": "a measured one from the Crystallography Open Database", "before_relaxation": {"space_group": "Fm-3m", "cell": {"a": 5.365}, "sites": [["Co", "4a", 0, 0, 0], ["Si", "8c", 0.25, 0.25, 0.25]]}}, "values": {"volume_Å3_per_atom": 12.45, "density_g_per_cm3": 5.12, "formation_energy_eV_per_atom": -0.417, "cohesive_energy_eV_per_atom": 5.29, "band_gap_eV": 0.0, "magnetic_order": "none"}, "measured": ["Measured at an unlisted temperature: a = 5.365 Å (Comptes Rendus Hebdomadaires des Seances de l'Academie des Sciences 231, 626, 1950; COD 1008148). The relaxed volume is 3.2% smaller."], "notes_on_the_results": {"notes": ["Relaxed CoSi₂: space group Fm-3m, 3 atoms in the primitive cell, 12.45 Å³ per atom, 5.12 g/cm³", "Neighbours: Co has 8 Si at 2.30 Å [cube]. Si has 4 Co at 2.30 Å and 6 Si at 2.65 Å. The shortest Co–Co distance is 3.75 Å.", "Formation energy: −0.417 eV per atom, from ferromagnetic fcc Co (space group Fm-3m, lower in r²SCAN+rVV10 than its usual form) and Si (space group Fd-3m).", "Cohesive energy: 5.29 eV per atom, from free atoms. The elements' own are Co 4.99, Si 4.82. The calculated values leave out spin–orbit coupling.", "Magnetism: no moments. No lower state came from starting with parallel spins.", "Band gap (r²SCAN+rVV10): none, so it is a metal. The density of states at the Fermi level, averaged over about 0.1 eV, is 0.32 per eV per atom."]}, "run_times": {"this_calculation": ["r²SCAN+rVV10 single point, 4 runs (3 atoms): from 2 s (1,024 k-points, light settings) to 8 s (1,024 k-points, spin-polarised, light settings) on 4 vCPUs, summing to 18 s.", "r²SCAN+rVV10 relaxation, 2 runs (3 atoms, 4 steps): 6 s (1,024 k-points) and 10 s (18×18×18 k-mesh) on 4 vCPUs (AMD EPYC).", "r²SCAN+rVV10 single point with band energies (3 atoms, 11×11×11 k-mesh, bands at 182 k-points): 3 s on 4 vCPUs (AMD EPYC).", "Together these used 2.5 vCPU-minutes."]}}